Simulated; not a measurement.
{"formula": "Nd3Pt7Sb4", "space_group": "C2/m", "property": "surface energy and work function", "of": {"face": "(0 1 0)", "termination": "Nd3Pt7Sb4, with Nd3Pt7Sb4 at 2.15 Å beneath it as cut"}, "method": {"name": "r²SCAN on a slab", "program": "our DFT code", "known_error": "In our r²SCAN tests, work functions were 0.2 eV too low on average and up to 0.7 (37 faces of 16 crystals), and five elements' mean surface energies within 21% of measurement; compounds' are untested."}, "notes": ["The surface stress is rough: in our test on one face of a metal, it went from 0.8 to 1.9 N/m with the mesh and the thickness.", "The cut breaks 11.8 Nd–Pt (3.10 to 3.28 Å), 8.8 Nd–Sb (3.28 to 3.46 Å), 8.8 Pt–Sb (2.63 to 2.81 Å) and 5.9 Pt–Pt (2.82 to 2.97 Å) bonds per nm², for the two new faces together.", "The slab is bare and stoichiometric. A learned potential (PET-OMat) chose its cut and starting positions, from which r²SCAN relaxed it. A reconstruction may have been missed, and no other thickness was tried.", "The values leave out spin–orbit coupling.", "The remaining notes are on the crystal's structure and ground state.", "Nd is calculated as trivalent, with its 4f electrons held in the core, so their moment and levels are left out. Its PAW file is pslibrary's, regenerated with an added f projector that was set by agreement with VASP.", "The ground state's values with spin–orbit coupling are our DFT code's without it, plus the changes that VASP finds in r²SCAN, since our DFT code can't add it with our PAW files that hold 4f electrons in the core."], "structure": {"cell": {"a": 16.662, "b": 4.308, "c": 10.453, "beta": 128.74}, "sites": [["Nd", "2a", 0, 0, 0], ["Nd", "4i", 0.3285, 0, 0.3162], ["Pt", "2c", 0, 0, 0.5], ["Pt", "4i", 0.1233, 0, 0.8466], ["Pt", "4i", 0.3288, 0, 0.7264], ["Pt", "4i", 0.4848, 0, 0.6798], ["Sb", "4i", 0.1379, 0, 0.4075], ["Sb", "4i", 0.3278, 0, 0.9736]], "relaxed_in": "r²SCAN", "starting_structure": "a measured one from the Crystallography Open Database", "slab": {"atoms": 70, "thickness_A": 10.8, "surface_cell": {"a": 10.45, "b": 13.0, "gamma": 89.9}}}, "values": {"surface_energy_J_per_m2": 1.1, "work_function_eV": 4.12, "tensile_surface_stress_averaged_over_directions_N_per_m": 1.1, "outer_atoms_move_out_from_slab_middle_A": {"Pt": {"least": -0.33, "greatest": 0.01}, "Nd": {"least": -0.39, "greatest": -0.13}, "Sb": 0.38}}, "ground_state": {"method": "r²SCAN", "program": "our DFT code", "energy_above_hull_meV_per_atom": 19, "magnetic_order_without_4f_moments": "none"}, "run_times": {"this_property": ["The learned potential PET-OMat, first guess at the structure, which DFT may not use (14 atoms): 10 s on 4 vCPUs (AMD EPYC).", "The learned potential PET-OMat, screening and relaxations of candidate slabs, 3 runs (at most 112 atoms): from 37 s (1 face) to 8.2 min (15 faces) on 16 vCPUs, summing to 9.9 min.", "Our DFT code, r²SCAN relaxation in a fixed cell, 4 runs (cell with vacuum): from 59 s (28 atoms, 36 k-points, 6 steps) to 7.2 min (56 atoms, 25 k-points, 6 steps) on 16 vCPUs (Intel Xeon), summing to 16 min.", "Our DFT code, r²SCAN single point, 8 runs: from 96 s (28 atoms, 78 k-points, cell with vacuum) to 11 min (56 atoms, 49 k-points, cell with vacuum) on 16 vCPUs (Intel Xeon), summing to 32 min.", "Together these used 15 vCPU-hours.", "These runs were for 4 cuts of its faces together."]}}